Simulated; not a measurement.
{"formula": "K2LiCu3F12", "space_group": "C2", "property": "relaxed structure and formation energy", "method": {"name": "r²SCAN", "program": "dft", "known_error": "On oxides and halides in our tests, it missed measured formation enthalpies by 0.07 eV per atom and volumes by 1% on average. Its competing phases and elements may have used any of our builds. Put on one zero, their energies agreed within 0.13 meV per atom in nine of ten, but about one magnetic run in fifty ended in another state."}, "notes": ["A learned potential took the relaxation's first steps, and DFT finished it. No distortion of lower symmetry was looked for, except any that an order of spins or orbitals brings, so the crystal may be unstable against one.", "The hull is built from a list of measured and predicted phases of these elements, in the same method. Most of those were relaxed by a learned potential and then loosely by DFT, which in a few left the potential's cell as it was.", "In our tests the cohesive energies of 22 transition metals missed by 0.4 eV per atom on average, and a compound carries its elements' errors in proportion.", "A label such as Cu1 counts that element's sites, in the structure's order.", "The formation energy is relative to bcc K, bcc Li, fcc Cu and F₂ molecules.", "Our list of phases has no other structure of this formula, so none was compared.", "Its gap is called direct or indirect in the zone of the magnetic cell, which is twice as large as the crystal's primitive cell and folds its bands.", "r²SCAN can choose the wrong magnetic order, or give one to a crystal that really has none."], "caution": "Some of these results are doubtful; see the notes after them.", "values": {"formation_energy_eV_per_atom": -2.175, "energy_above_hull_meV_per_atom": 25, "cohesive_energy_eV_per_atom": 3.59, "band_gap_eV": 1.01, "gap_is_direct": false, "least_direct_gap_eV": 1.05, "density_g_per_cm3": 3.34, "volume_Å3_per_atom": 13.93, "magnetic_order": "antiferromagnetic", "kind_of_order_is_decided_in_this_method": true, "net_moment_μB_per_formula_unit": 0.0, "dimensions_of_bonding": 3, "is_polar": true, "nearest_neighbours_Å": {"Cu–F": 1.84, "Li–F": 1.95, "K–F": 2.61}, "neighbours": {"K": "10 F at 2.61 to 3.35 Å [1 more F at 3.54 Å]", "Li": "6 F (2 at 1.95, 2 at 2.01 and 2 at 2.11 Å) [LiF₆ octahedron, angles 83 to 99°]", "Cu1 and Cu2": "6 F at 1.84 to 1.91 Å [CuF₆ octahedron, angles 81 to 96°]", "F1": "1 Cu at 1.85 Å, 1 Li at 2.11 Å and 2 K at 2.80 and 2.97 Å", "F2": "2 Cu at 1.90 and 1.91 Å (136° apart) and 2 K at 2.80 and 3.24 Å", "F3 and F6": "2 Cu at 1.88 to 1.90 Å (140 to 142° apart) and 1 K at 3.23 to 3.28 Å", "F4": "1 Cu at 1.84 Å, 1 Li at 2.01 Å and 2 K at 2.61 and 3.30 Å", "F5": "1 Cu at 1.84 Å, 1 Li at 1.95 Å and 2 K at 3.33 and 3.35 Å"}, "shortest_distances_of_other_pairs_Å": {"Li–Cu": 3.46, "Cu–Cu": 3.53, "K–Li": 3.74, "K–Cu": 3.76}, "lowest_mixture_of_other_formulas": [{"formula": "K2LiCuF6", "space_group": "Fm-3m", "share_of_atoms": 0.556, "formation_energy_eV_per_atom": -2.63, "structure_is_from": "the Materials Project"}, {"formula": "CuF3", "space_group": "R-3c", "share_of_atoms": 0.444, "formation_energy_eV_per_atom": -1.662, "structure_is_from": "our own calculations"}], "energy_above_that_mixture_meV_per_atom": 25}, "structure": {"cell": {"a": 12.087, "b": 7.116, "c": 7.142, "beta": 125.26}, "sites": [["K", "4c", 0.1384, 0, 0.3724], ["Li", "2a", 0, 0.5729, 0], ["Cu", "2b", 0, 0.5845, 0.5], ["Cu", "4c", 0.2497, 0.3323, 0.0031], ["F", "4c", 0.0859, 0.5908, 0.3531], ["F", "4c", 0.1158, 0.7892, 0.68], ["F", "4c", 0.121, 0.3936, 0.6914], ["F", "4c", 0.1277, 0.7843, 0.066], ["F", "4c", 0.1333, 0.3761, 0.085], ["F", "4c", 0.1836, 0.0832, 0.9325]], "relaxed_in": "r²SCAN", "before_relaxation": {"source": "a calculated one from the Alexandria database", "space_group": "R-3m", "cell": {"a": 7.355, "c": 16.61}, "sites": [["K", "6c", 0, 0, 0.3665], ["Li", "3a", 0, 0, 0], ["Cu", "9d", 0.5, 0, 0.5], ["F", "18h", 0.1287, 0.8713, 0.1829], ["F", "18h", 0.1441, 0.8559, 0.9423]]}}, "notes_on_the_results": {"notes": ["The crystal's relaxation began in space group R-3m with 18 atoms in the primitive cell, and didn't keep that symmetry.", "Through its 6 F, Li shares corners with 6 Cu. Through its 6 F, each Cu shares corners with 2 Li and 4 Cu (Cu–F–Cu 136 to 142°). That count leaves out K.", "In rougher runs, whose k-points may differ, another magnetic order lies only 0.6 meV per Cu above the one that is given, and has a gap in r²SCAN that is about 0.4 eV narrower.", "A non-collinear magnetic order, of which none was calculated, is likely to be lower.", "Without a U, the gap in r²SCAN of a compound with moments on an open d shell can be several times too narrow."]}, "run_times": {"relaxation_and_ground_state": ["The learned potential PET-MAD, first guess at the structure, which DFT may not use (18 atoms): 14 s on 4 vCPUs (AMD EPYC).", "r²SCAN single point, 3 runs (18 atoms): from 7 s (4×4×4 k-mesh, light settings) to 14 s (50 k-points, spin-polarised) on 4 vCPUs (Intel Xeon), summing to 34 s.", "r²SCAN single point, 14 runs (spin-polarised): from 10 s (18 atoms, 4×4×4 k-mesh, light settings) to 71 s (36 atoms, 120 k-points) on 16 vCPUs (Intel Xeon), summing to 6.9 min.", "r²SCAN relaxation, 4 runs (spin-polarised): from 20 s (18 atoms, 175 k-points, 6 steps) to 2.4 min (36 atoms, 32 k-points, 10 steps) on 16 vCPUs (Intel Xeon), summing to 3.8 min.", "r²SCAN single point with band energies, 2 runs (36 atoms, 108 k-points, spin-polarised): 2.1 min (bands at 55 k-points) and 2.3 min (bands at 24 k-points) on 16 vCPUs (Intel Xeon).", "Together these used 4.1 vCPU-hours."]}}